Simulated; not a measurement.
{"formula": "Ba2Pd7In12", "space_group": "P-6", "property": "orbital make-up of the electronic states", "method": {"name": "r²SCAN, with Löwdin's projections of the states", "program": "our DFT code", "known_error": "In our tests on 61 crystals, our DFT code and VASP agreed within 0.05 eV on a centre and 1 point on a share nine times in ten, but another choice of orbitals often changes a share by 10 to 60% of itself, and typically moves a centre by 0.1 eV, or by 0.3 for an early metal's d and 0.7 for a metal's p."}, "notes": ["Our DFT code projects the states on free atoms' orbitals, made orthogonal by Löwdin's method, and our own script averages over energy, so counts and shares are approximate.", "A shell's centre is the mean energy of the middle 80% of its filled states, over all its element's atoms, and its marks are the means around their 10% and 90% points. Its count includes its share of the bonds, so a formally empty shell has one too.", "Energies are from the Fermi level, and states are counted down to −12 eV, or −17 for Ba 5p, In 5s and In 5p. A shell may have gaps between its marks, so its centre is a mean and needn't be a level. Weight in a distant band can pull a mark far out, and the centre too.", "Densities of states are of both spins, and are converged to about 5%, except beside narrow peaks and in dips. Those at the Fermi level are averaged over about 0.1 eV, so beside a steep edge they take in its tail.", "The rest of the states lies in shells that aren't named, such as most elements' outer s, or in no orbital, as between the atoms. Most metals' empty p shells aren't projected on, so their neighbours' counts and shares take in part of that weight.", "The empty d shell of Ba is projected on for the shares, and not for the counts.", "The d shell of Ba is wide enough to take in part of the neighbours' states, so its weight at the Fermi level can be too high.", "These states are calculated without spin–orbit coupling, which would split Ba 5p and In 5p."], "structure": {"cell": {"a": 10.977, "c": 4.464}, "sites": [["Ba", "1a", 0, 0, 0], ["Ba", "1d", "1/3", "2/3", 0.5], ["Pd", "1e", "2/3", "1/3", 0], ["Pd", "3j", 0.0283, 0.4504, 0], ["Pd", "3k", 0.2534, 0.2386, 0.5], ["In", "3j", 0.1364, 0.7414, 0], ["In", "3j", 0.3784, 0.1959, 0], ["In", "3k", 0.0272, 0.2815, 0.5], ["In", "3k", 0.5453, 0.4212, 0.5]], "relaxed_in": "r²SCAN", "starting_structure": "a calculated one from the Alexandria database"}, "values": {"filled_shells": {"Ba 5p": {"electrons_per_atom": 5.9, "centre_eV": -13.64, "lower_mark_eV": -13.7, "upper_mark_eV": -12.8}, "Pd 4d": {"electrons_per_atom": 9.4, "centre_eV": -3.18, "lower_mark_eV": -4.4, "upper_mark_eV": -2.1}, "In 5s": {"electrons_per_atom": 1.1, "centre_eV": -5.64, "lower_mark_eV": -8.5, "upper_mark_eV": -1.4}, "In 5p": {"electrons_per_atom": 2.1, "centre_eV": -3.18, "lower_mark_eV": -7.4, "upper_mark_eV": -0.5}}, "states_at_the_fermi_level_per_eV_per_atom": 0.37, "mean_states_per_eV_per_atom_in_ranges_from_the_fermi_level": {"−1.5 to 0 eV": 0.43, "−0.3 to 0 eV": 0.37, "0 to 0.3 eV": 0.33, "0 to 1.5 eV": 0.33}, "shares_at_the_fermi_level_percent": {"In 5p": 60, "Pd 4d": 16, "Ba 5d": 10, "In 5s": 8, "the rest": 6}, "states_at_the_fermi_level_per_eV_per_atom_of_its_element": {"Ba 5d": 0.37, "Pd 4d": 0.18, "In 5s": 0.051, "In 5p": 0.39}}, "ground_state": {"method": "r²SCAN", "program": "our DFT code", "energy_above_hull_meV_per_atom": 26, "magnetic_order": "none"}, "notes_on_the_results": {"notes": ["Within 1.5 eV of the Fermi level the density of states, per eV and atom and averaged over about 0.1 eV, is highest (0.50) at −1.45 eV. Within 1.5 eV of the Fermi level it is lowest (0.30) at +0.25 eV."]}, "run_times": {"this_property": ["Our DFT code, r²SCAN single point with density of states, 2 runs (21 atoms, 128 k-points, 735-point k-mesh for the density of states): 69 s to 2.0 min each on 16 vCPUs (AMD EPYC).", "Of these, the runs added for the analysis of the shells (methods run: r²SCAN) used 32 vCPU-minutes.", "Of these, the runs added for the analysis of the Fermi level (methods run: r²SCAN) used 18 vCPU-minutes.", "A calculation may also rest on runs that weren't added for it."]}}